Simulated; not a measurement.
{"formula": "MgTi2CoIr2Al2", "space_group": "P-4m2", "property": "electric field gradients and quadrupole couplings", "method": {"name": "r²SCAN", "program": "dft", "known_error": "These runs use the DFT code's usual PAW data, as the ground state did."}, "notes": ["The gradients are for atoms at rest. Vzz is the tensor's principal value of largest size. A coupling is the size of eQVzz/h, for the isotope's tabulated quadrupole moment Q (Stone, IAEA, INDC(NDS)-0833, 2021). A site's number counts its element's sites in the structure's order.", "Spin–orbit coupling is left out, which can move the gradients at and beside Ir. In our tests it moved some heavy elements' by next to nothing, and Bi's in Bi₂Se₃ by over half.", "The gradients are those of the magnetic state, whose order, uneven filling of the orbitals or slight distortion can give a site a gradient or an asymmetry that the structure's symmetry forbids. Where it makes a site's atoms differ, the largest is given. An NQR line leaves out the hyperfine field of that order, which would split it.", "The remaining notes are on the crystal's structure and ground state.", "r²SCAN puts the magnetic metals Cr, Fe and Co too low in energy beside many of their compounds, so one that has been made can seem unstable, most of all where that element is among its competing phases.", "r²SCAN can give a metal moments that are too large, or that the real one lacks, and can choose the wrong order."], "caution": "Some of these results are doubtful; see the notes after them.", "structure": {"cell": {"a": 4.31, "c": 6.158}, "sites": [["Mg", "1a", 0, 0, 0], ["Ti", "2g", 0, 0.5, 0.2609], ["Co", "1c", 0.5, 0.5, 0.5], ["Ir", "1b", 0.5, 0.5, 0], ["Ir", "1d", 0, 0, 0.5], ["Al", "2g", 0, 0.5, 0.7382]], "relaxed_in": "r²SCAN", "starting_structure": "a calculated one from the Open Quantum Materials Database"}, "values": {"sites": {"Mg": {"Vzz_1e21_V_per_m2": 0.22, "asymmetry": 0.0, "isotope": "25Mg", "quadrupole_coupling_size_MHz": 1.04, "highest_NQR_line_MHz": 0.313}, "Ti": {"Vzz_1e21_V_per_m2": -1.26, "asymmetry": 0.75, "isotope": "49Ti", "quadrupole_coupling_size_MHz": 7.54, "highest_NQR_line_MHz": 1.52}, "Co": {"Vzz_1e21_V_per_m2": 0.76, "asymmetry": 0.0, "isotope": "59Co", "quadrupole_coupling_size_MHz": 7.68, "highest_NQR_line_MHz": 1.65}, "Ir1": {"Vzz_1e21_V_per_m2": 13.9, "asymmetry": 0.0, "Vzz_axis": "along c", "isotope": "191Ir", "quadrupole_coupling_size_MHz": 274, "highest_NQR_line_MHz": 137}, "Ir2": {"Vzz_1e21_V_per_m2": -14.3, "asymmetry": 0.0, "Vzz_axis": "along c", "isotope": "191Ir", "quadrupole_coupling_size_MHz": 281, "highest_NQR_line_MHz": 141}, "Al": {"Vzz_1e21_V_per_m2": 0.06, "asymmetry": 0.47, "isotope": "27Al", "quadrupole_coupling_size_MHz": 0.198, "highest_NQR_line_MHz": 0.057}}}, "ground_state": {"method": "r²SCAN", "program": "dft", "energy_above_hull_meV_per_atom": 38, "magnetic_order": "antiferromagnetic"}, "notes_on_the_results": {"notes": ["By Löwdin's projections in the DFT code, Ir1's d orbitals hold 8.13 electrons, and dxy + dx²−y² − (dxz + dyz)/2 − dz² is +0.05, with z along the axis of Vzz; Ir2's d orbitals hold 8.09 electrons, and dxy + dx²−y² − (dxz + dyz)/2 − dz² is −0.04, with z along the axis of Vzz. These counts move charge from anions to cations, so they compare only between sites with like neighbours, and to about 0.03 electron. A positive imbalance makes Vzz more positive, but uneven p orbitals, which aren't counted, often outweigh it.", "The gradient at Ir1 and Ir2 is less sure than the known error says.", "At Mg, Ti, Co and Al, a coarser mesh of k-points may change the gradient by up to a quarter, or by 0.04 × 10²¹ V/m² where it is small."]}, "run_times": {"this_property": ["r²SCAN single point with electric field gradients (16 atoms, 864 k-points, spin-polarised): 3.0 min on 16 vCPUs (Intel Xeon).", "r²SCAN single point with electric field gradients on a coarser k-mesh as a check (16 atoms, 392 k-points, spin-polarised): 8.6 min on 4 vCPUs (Intel Xeon).", "r²SCAN single point (16 atoms, 384 k-points, spin-polarised): 60 s on 16 vCPUs (AMD EPYC).", "Together these used 99 vCPU-minutes."]}}